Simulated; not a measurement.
{"reaction": "Hf(OMe)4(AsH3) → Hf(OMe)4 + AsH3", "what": "Loss of AsH3 from (arsine)tetramethoxohafnium as a neutral molecule, in the gas", "ligands": {"OMe": "methoxo", "AsH3": "arsine"}, "about": "Each species is calculated as one uncharged molecule in vacuum, in its lowest form found, whatever its form in a real solid, liquid or vapour. Molecules are chosen to fill series, and some have never been made.", "series": ["Loss of AsH3 from M(OMe)4(AsH3) as a neutral molecule, in the gas", "Loss of L from Hf(OMe)4L as a neutral molecule, in the gas", "Loss of AsH3 from Hf(AsH3)Z4 as a neutral molecule, in the gas"], "method": {"program": "The DFT code, in Gaussian basis sets, with all electrons and scalar relativity (X2C).", "structures": "Shapes, conformers and spins were searched with the learned potential OrbMol-v2. The lowest few of each spin were then relaxed in PBE0-D3(BJ), which also gave the harmonic vibrations. That used x2c-TZVPPall on C and H, and the energies' basis on other atoms.", "energies": "Single points on those structures, each with a search for lower electronic states, in x2c-TZVPPall (quadruple zeta from K on) with added diffuse functions, and with no counterpoise correction. Open shells are unrestricted, and so is a singlet where that lowers it. Each species has the spin that is lowest in ωB97M-V, which is the main method. ωB97M(2) is a double hybrid.", "CCSD(T)": "On restricted Hartree–Fock orbitals, in x2c-TZVPPall, plus MP2's change on going to x2c-QZVPPall with added diffuse functions. Hf to Hg instead have cc-pwCVTZ-PP and cc-pwCVQZ-PP, with core potentials. The valence is correlated, with any shells just under it, and the rest is frozen. It isn't extrapolated to a complete basis.", "thermal_terms": "An ideal gas at 1 bar, of rigid rotors with PBE0-D3(BJ)'s unscaled harmonic vibrations. The entropy of modes under about 100 cm⁻¹ is damped by Grimme's formula. Only one conformer counts, so entropies and free energies of floppy molecules are rough. All the methods share these terms, and the spin–orbit shift.", "charges_and_bond_orders": "Intrinsic charges and spin populations come from the DFT code's own form of intrinsic atomic orbitals, and bond orders are Wiberg–Mayer indices in similar orbitals.", "spin_orbit_coupling": "Its shift is that of self-consistent two-component PBE0, in a triple-zeta basis with spin–orbit core potentials on heavy atoms. A light degenerate radical has its first-order lowering instead, and a free F, Cl or Br atom has its hydride's shift plus that lowering (an atom's from the DFT code's built-in PBE atom)."}, "check_against_measurements": "This reaction counts as unchecked, as the check had too few cases like it. On 25 measured binding enthalpies of neutral ligands (mostly CO on transition metals, and amines and ethers on group 13), ωB97M-V is off by a mean of 13 kJ/mol (12%), and misses the marks that were set beforehand.", "check_of_the_search": "Of 139 random reactions that were searched again, with 2.5 times the effort and other random starts, 0 of 263 species and 2 of 32 saddles came out over 4 kJ/mol lower. The largest fall in a barrier was 41 kJ/mol (13%). The reaction enthalpies moved by a mean of 0.1 kJ/mol (0.04%). That leaves out 1 whose repeat hadn't ended.", "products_less_reactants": {"enthalpy_at_298_K_kJ_per_mol": {"ωB97M-V": 11.2, "PBE0-D3(BJ)": 11.3, "r²SCAN-D4": 9.8, "ωB97M(2)": 10.4, "CCSD(T)": 10.5}, "agreement": "The 5 values agree on its sign. They span 2 kJ/mol, or 13% of ωB97M-V's.", "its_parts_kJ_per_mol": {"ωB97M-V electronic energy": 16.0, "spin–orbit shift": 0.0, "PBE0-D3(BJ) zero-point energy": -2.9, "heating to 298 K": -2.0}, "PBE0-D3(BJ)_entropy_at_298_K_J_per_mol_K": 107, "ωB97M-V_Gibbs_energy_at_1_bar_kJ_per_mol": {"298 K": -21, "500 K": -45, "700 K": -69}, "D3(BJ)_dispersion's_part_of_PBE0's_value_kJ_per_mol": 14.3}, "the_broken_bond_in_PBE0-D3(BJ)": {"ligand": "AsH3", "distances_Å": {"Hf–As": 3.603}, "bond_order": 0.07, "relaxed_force_constant_N_per_m": 4, "ligand's_intrinsic_charge_e": 0.03, "ligand's_Bader_charge_e": 0.02, "electronic_energy_to_part_the_unrelaxed_fragments_kJ_per_mol": 19, "their_relaxation_afterwards_kJ_per_mol": {"the rest": -3, "the ligand": 0}}, "ceilings_on_the_rate": {"method": "A rough ceiling, as no path was searched: the equilibrium constant, times the rate at which the two products would rejoin if every collision of hard spheres 5 Å across did so, and at most kT/h. A barrier to rejoining, a change of spin or the need to line up makes the real rate lower, perhaps by powers of ten. It's the forward rate alone, in the high-pressure limit, so a small molecule at a reactor's pressure can be far slower, and a surface far faster. The rates aren't checked against measurements, and an error of 10 kJ/mol changes one 8-fold at 300 °C. The methods share their entropies, whose error can be tenfold too, and isn't in the spread.", "200 °C": "In every method it's at the cap that kT/h sets, 10^13.0 per s, so the energies don't limit it.", "300 °C": "In every method it's at the cap that kT/h sets, 10^13.1 per s, so the energies don't limit it.", "400 °C": "In every method it's at the cap that kT/h sets, 10^13.1 per s, so the energies don't limit it."}, "species": [{"species": "Hf(OMe)4(AsH3)", "name": "(arsine)tetramethoxohafnium", "formula": "C4H15AsHfO4", "spin": "singlet", "starts_relaxed": {"by the learned potential": 48, "by DFT, until clearly higher": 5}, "in_PBE0-D3(BJ)": {"bonds_to_the_centre": [{"ligand": "OMe", "count": 4, "distances_Å": {"Hf–O": 1.918}, "bond_order": 0.96, "relaxed_force_constant_N_per_m": 374, "ligand's_intrinsic_charge_e": -0.4}, {"ligand": "AsH3", "count": 1, "distances_Å": {"Hf–As": 3.603}, "bond_order": 0.07, "relaxed_force_constant_N_per_m": 4, "ligand's_intrinsic_charge_e": 0.03}], "angles_degrees": {"As–Hf–O": [63, 76, 172], "O–Hf–O": [108, 109, 110, 112]}, "centre's_charge_e": {"intrinsic": 1.55, "Bader": 2.69}, "dipole_moment_D": 0.55, "highest_filled_level_eV": -7.47, "orbital_gap_eV": 7.04, "zero_point_energy_kJ_per_mol": 493.4, "entropy_at_298_K_J_per_mol_K": 646, "strongest_harmonic_infrared_bands_[cm⁻¹,km/mol]": [[490, 242], [1226, 1899], [2192, 148], [2998, 476], [3067, 211]], "atoms_Å": "Hf 0.000 0.000 0.000; C 1.940 -0.517 2.593; O 1.162 -0.119 1.521; H 1.712 -1.550 2.883; H 3.005 -0.462 2.344; H 1.761 0.125 3.463; C -2.913 -1.253 0.838; O -1.780 -0.578 0.421; H -3.465 -0.665 1.579; H -3.583 -1.448 -0.006; H -2.652 -2.215 1.295; C -0.196 3.191 -0.791; O -0.083 1.835 -0.541; H 0.134 3.426 -1.809; H -1.235 3.523 -0.686; H 0.418 3.769 -0.093; C 1.201 -1.603 -2.621; O 0.705 -1.039 -1.458; H 0.488 -2.321 -3.040; H 1.396 -0.836 -3.378; H 2.139 -2.133 -2.426; As 0.351 -3.542 0.557; H 0.334 -4.911 1.218; H -0.282 -4.072 -0.713; H 1.755 -3.743 0.024"}}, {"species": "Hf(OMe)4", "name": "tetramethoxohafnium", "formula": "C4H12HfO4", "spin": "singlet", "starts_relaxed": {"by the learned potential": 32, "by DFT, until clearly higher": 1}, "in_PBE0-D3(BJ)": {"bonds_to_the_centre": [{"ligand": "OMe", "count": 4, "distances_Å": {"Hf–O": 1.915}, "bond_order": 0.96, "relaxed_force_constant_N_per_m": 408, "ligand's_intrinsic_charge_e": -0.39}], "angles_degrees": {"O–Hf–O": [109, 110]}, "centre's_charge_e": {"intrinsic": 1.58, "Bader": 2.69}, "dipole_moment_D": 0.06, "highest_filled_level_eV": -7.51, "orbital_gap_eV": 7.24, "zero_point_energy_kJ_per_mol": 433.2, "entropy_at_298_K_J_per_mol_K": 530, "strongest_harmonic_infrared_bands_[cm⁻¹,km/mol]": [[210, 117], [489, 280], [1229, 2054], [3002, 508], [3067, 325]], "atoms_Å": "Hf 0.000 0.000 0.000; C -1.729 -0.359 2.786; O -1.004 -0.218 1.616; H -2.666 -0.895 2.602; H -1.158 -0.920 3.533; H -1.976 0.620 3.212; C -1.537 -1.519 -2.493; O -0.899 -0.893 -1.437; H -1.780 -0.801 -3.283; H -0.901 -2.298 -2.926; H -2.470 -1.989 -2.163; C 3.018 -1.276 0.395; O 1.749 -0.748 0.228; H 3.200 -2.086 -0.318; H 3.142 -1.680 1.406; H 3.783 -0.508 0.240; C 0.259 3.214 -0.699; O 0.148 1.866 -0.403; H 1.310 3.503 -0.807; H -0.257 3.451 -1.635; H -0.182 3.825 0.096"}}, {"species": "AsH3", "name": "arsine", "formula": "H3As", "smiles": "[AsH3]", "spin": "singlet"}], "run_times": ["search over shapes, conformers and spins, with the learned potential OrbMol-v2, 3 runs (4 to 25 atoms): 18 to 295 s each on 4 vCPUs (AMD EPYC).", "PBE0-D3(BJ) relaxations and vibrations, in the DFT code (25 atoms): 1,359 s on 16 vCPUs (AMD EPYC).", "single points in four functionals, with PBE0's charges and bond orders, in the DFT code (25 atoms): 168 s on 16 vCPUs (AMD EPYC).", "PBE0-D3(BJ) relaxations and vibrations, in the DFT code (21 atoms): 184 s on 8 vCPUs (AMD EPYC).", "single points in four functionals, with PBE0's charges and bond orders, in the DFT code (21 atoms): 114 s on 8 vCPUs (AMD EPYC).", "PBE0-D3(BJ) relaxations and vibrations, in the DFT code (4 atoms): 25 s on 4 vCPUs (AMD EPYC).", "single points in four functionals, with PBE0's charges and bond orders, in the DFT code (4 atoms): 11 s on 4 vCPUs (AMD EPYC).", "PBE0 single points without and with spin–orbit coupling, in the DFT code, 2 runs (21 to 25 atoms): 9 to 45 s each on 8 vCPUs (AMD EPYC).", "CCSD(T) in a triple-zeta basis, and MP2 in a quadruple-zeta one, in the DFT code (25 atoms): 36 s on one H100.", "CCSD(T) in a triple-zeta basis, and MP2 in a quadruple-zeta one, in the DFT code (21 atoms): 528 s on 32 vCPUs (AMD EPYC).", "PBE0 single points without and with spin–orbit coupling, in the DFT code (4 atoms): 3 s on 4 vCPUs (AMD EPYC).", "CCSD(T) in a triple-zeta basis, and MP2 in a quadruple-zeta one, in the DFT code (4 atoms): 5 s on 4 vCPUs (AMD EPYC).", "PBE0-D3(BJ) single points of the two unrelaxed fragments, in the DFT code (21 atoms): 41 s on 8 vCPUs (AMD EPYC)."]}